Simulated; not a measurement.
{"formula": "Ag2HgSiSe2S2", "space_group": "Fmm2", "property": "point defect", "of": {"defect": "Se vacancy"}, "method": {"name": "HSE06 supercell at one k-point, with the atoms held where r²SCAN left them after a search in PBEsol, and corrected for its size", "program": "VASP 6.6.1, with our DFT code for the band gap and the permittivities, and pydefect 0.10.1 for the correction", "known_error": "Seven anion vacancies' levels were 0.5 eV from measured ones on average."}, "notes": ["Charges from +2 to 0 were calculated, in a supercell of 48 atoms whose images lie 10.9 Å apart. There, at one mean-value k-point, away from Γ, VASP relaxed eight defect structures with PBEsol, and then, with r²SCAN, the best at each charge that the defect held. A relaxation stops, often at its first step in the second functional, once it is predicted to gain under 4 meV more in the first or 8 meV in the second, and that gain is counted. One that runs out of steps may have up to 50 meV left. The size correction (after Kumagai and Oba) uses a static permittivity taken as 10.2 to 18.2 by axis. In our DFT code's perturbation theory with r²SCAN a polar vibration is too near zero in frequency to fix the permittivity, and that vibration is taken as real and very soft.", "VASP then ran HSE06 on three of the defect's structures and on the perfect cell, with the atoms held. Those are the states that were stable in r²SCAN or might become so, and the hybrid hasn't tested any other charge. The valence-band top is the perfect cell's highest level, moved by r²SCAN's step from its k-point to the true top, and the gap of 1.1 eV is HSE06's by our DFT code. These values leave out spin–orbit coupling, which hardly changes the ground state's gap.", "Only the nearest neighbours are listed, so longer bonds may be left out.", "The remaining notes are on the crystal's structure and ground state.", "r²SCAN puts Cu's and Ag's filled d levels too high, so such a compound's gap is typically 0.6 to 1.1 eV too narrow, and can close."], "caution": "Some of these results are doubtful; see the notes after them.", "values": {"host_band_gap_eV": 1.06, "stable_charges": [2, 0], "further_charges_may_be_stable": true, "transition_levels": [{"charges": "+2/0", "above_valence_band_eV": 0.43, "below_conduction_band_eV": 0.63}]}, "structure": {"cell": {"a": 8.013, "b": 8.198, "c": 11.757}, "sites": [["Ag", "8b", 0.25, 0.25, 0], ["Hg", "4a", 0, 0, 0.2456], ["Si", "4a", 0, 0, 0.7285], ["Se", "8c", 0, 0.2166, 0.8525], ["S", "8d", 0.2166, 0, 0.6229]], "relaxed_in": "r²SCAN", "starting_structure": "a calculated one from the Open Quantum Materials Database"}, "ground_state": {"method": "r²SCAN", "program": "our DFT code", "energy_above_hull_meV_per_atom": 41, "magnetic_order": "none"}, "notes_on_the_results": {"notes": ["As the Fermi level rises through the gap, the defect's charge goes from +2 to 0. (+2/0) lies 0.43 eV above the valence-band top and 0.63 eV below the conduction-band bottom. It takes more than one electron at once, and there the charge +1 lies at most 0.43 eV higher (which is what a free hole adds to the charge of 0), so the size of any negative U isn't known. No negative state was found to be stable in the gap.", "Counting from the valence-band top, the study from r²SCAN's energies, in the same gap, has (+2/0) at 0.31 eV.", "At a charge of +2, its nearest Si (at first 2.30 Å away) moves about 0.7 Å outwards, its nearest Hg (at first 2.64 Å away) moves about 0.7 Å outwards, and its 2 nearest Ag (at first 2.66 Å away) move about 0.65 Å outwards. At a charge of 0, one Hg atom nearby moves 1.6 Å towards the site, and then has 1 Si at 2.55 Å and 2 S at 2.89 to 3.10 Å.", "No run was made at a negative charge, since the search stops where PBEsol shows no level of the defect's own for more electrons, so such a state isn't ruled out."]}, "run_times": {"this_property": ["Our DFT code, r²SCAN single point (8 atoms, 4×4×4 k-mesh): 10 s on 4 vCPUs (AMD EPYC).", "Our DFT code, HSE06 single point with band energies (8 atoms, 75 k-points, bands at 3 k-points): 77 s on 16 vCPUs (AMD EPYC).", "Our DFT code, r²SCAN single point with band energies (8 atoms, 5×5×5 k-mesh, bands at 4 k-points): 13 s on 4 vCPUs (AMD EPYC).", "Our DFT code, r²SCAN DFPT Γ-point phonons, permittivity and Born charges with their ground state (8 atoms, 200 k-points, further k-points of its own for the field's response): 97 s on 16 vCPUs (AMD EPYC).", "Our DFT code, r²SCAN DFPT Γ-point phonons with their ground state (8 atoms, 864 k-points): 1.8 min on 16 vCPUs (AMD EPYC).", "pydefect, finite-size charge corrections, 10 runs: 2 to 4 s each on 4 vCPUs (AMD EPYC), summing to 25 s.", "Its runs, timed or not, include those on the perfect crystal, and the semilocal search for the defect's structures."]}}